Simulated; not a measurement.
{"material": "amorphous Sb₅₅Te₃₅Se₁₀", "family": "selector and phase-change alloys", "design": {"base": "Sb", "second": "Te", "second_percent": 35, "third": "Se", "third_percent": 10, "fourth": null, "fourth_percent": 0}, "nominal_atomic_percent": {"Sb": 55.0, "Se": 10.0, "Te": 35.0}, "method": "One cell of this glass, which learned potentials quenched from the melt and DFT then relaxed. One cell's values scatter about the glass's. The melts were cooled under a load, which was chosen to bring six trial glasses near their measured densities. So fast a quench leaves more disorder than a real glass has, and the composition may really crystallise or unmix. The cells were relaxed in r²SCAN+rVV10 at one k-point, without spin, first by VASP and then more tightly by our DFT code, which moved this cell's atoms by up to 0.58 Å. The density, the neighbours, the spectrum and HSE06's levels are our DFT code's, of the cells as it left them. The moduli, the formation energy and any dielectric constant are VASP's, of the cells as VASP had left them. A cell counts as relaxed if no force is over 0.15 eV/Å. A learned potential proposes how the ions follow a strain or a field, and directions in which it slides are pinned. That can leave one cell's modulus a fifth too high. The moduli are Voigt's averages, an upper bound. Neighbours are counted within 0.4 Å of the sum of their covalent radii but not across four-membered rings, and their means are over the atoms. The mean bond length averages each kind of bond's median. The formation energy is from the elements' crystals and molecules, whose runs had their own cutoff and k-meshes, with no correction. The electrons' responses are plain r²SCAN's. The spectrum is our DFT code's, of independent electrons on a 2×2×2 mesh, with the empty bands raised by HSE06's shift. Tauc's line is fitted where α is 100,000 to 400,000 per cm. The index is at 1550 nm, from that spectrum alone. The index leaves out the defects' absorption, below the Tauc gap or under 0.25 eV in r²SCAN. A nearly gapless cell's index can be a fifth from the others'.", "check_against_measurements": {"summary": "Against measurements on chalcogenide films and glasses, this method's mean error, and its root-mean-square error in a change, were: density 3% low and 4% (32 cases, and 1 with no value); Young's modulus 14% low and 20% (32 cases); index 7% high and 11% (18 cases); dielectric constant κ 4% high and 24% (8 cases, and 2 with no value); Tauc gap 22% low and 29% (27 cases). Over amorphous materials of all sorts, they were 1% high and 2% for 50 bond lengths, and 1% high and 13% for 53 coordination numbers. Between like materials the Tauc gap did no better than predicting no change. There were too few cases to judge dielectric constant κ. No formation energy or thermal conductivity was compared. The check didn't have our DFT code's relaxation, spectra and levels, so the errors with those are untested.", "properties": {"density": {"bar": "met", "least_change_taken_as_resolved": "10%"}, "Young's modulus": {"bar": "missed, with an error in a change of 20%, against a bar of 13% and 44% for predicting no change", "least_change_taken_as_resolved": "22%"}, "refractive index": {"bar": "missed, with an error in a change of 11%, against a bar of 3.5% and 22% for predicting no change", "least_change_taken_as_resolved": "13%"}, "mean bond length": {"bar": "missed, with an error in a change of 2.7% among films, against a bar of 2% and 22% for predicting no change", "least_change_taken_as_resolved": "4%"}, "mean coordination number": {"bar": "missed, with an error in a change of 13% (15% among films), against a bar of 10% and 69% for predicting no change", "least_change_taken_as_resolved": "17%"}}, "failed": {"Tauc gap, between like materials": "an error in a change of 29%, against a bar of 9% and 24% for predicting no change"}}, "atoms_in_the_cell": {"Sb": 56, "Se": 10, "Te": 36}, "density_g_per_cm3": 5.876, "youngs_modulus_gpa": null, "mean_coordination": 2.627, "mean_bond_length_angstrom": 2.854, "formation_energy_ev_per_atom": 0.008, "refractive_index": 4.961, "tauc_gap_ev": 0.667, "bulk_modulus_gpa": null, "shear_modulus_gpa": null, "hse06_gap_between_levels_at_gamma_ev": 0.663, "failures": [], "structure_from_the_learned_potential": {"cubic_cell_side_angstrom": 14.861, "positions_angstrom": {"Sb": [[9.49, 14.176, 4.042], [4.258, 3.114, 11.238], [14.678, 10.303, 10.349], [0.255, 7.767, 5.301], [1.856, 5.585, 8.549], [2.114, 8.581, 10.195], [1.029, 11.937, 5.9], [4.256, 0.749, 6.791], [2.577, 14.052, 4.521], [4.13, 0.642, 14.501], [8.6, 0.999, 6.217], [9.697, 12.519, 0.376], [0.936, 4.5, 1.744], [6.938, 0.573, 10.684], [7.796, 5.351, 14.644], [7.121, 11.663, 1.485], [10.662, 10.591, 13.223], [3.718, 10.987, 10.46], [4.964, 10.778, 6.543], [13.339, 4.583, 3.369], [6.623, 2.868, 5.129], [7.065, 9.217, 13.862], [13.54, 8.963, 7.399], [9.639, 1.05, 9.738], [3.005, 9.258, 3.567], [8.514, 9.999, 3.416], [13.688, 12.567, 8.285], [12.645, 8.482, 11.716], [10.539, 14.811, 12.224], [2.679, 3.892, 4.009], [7.131, 0.771, 14.819], [9.073, 11.184, 6.05], [0.933, 13.575, 2.072], [14.365, 1.88, 7.807], [9.488, 5.195, 3.629], [8.267, 8.48, 6.999], [1.774, 10.423, 14.141], [13.042, 1.691, 0.2], [10.744, 8.529, 0.382], [0.734, 3.505, 12.269], [6.983, 14.297, 2.587], [5.765, 5.977, 8.647], [13.564, 8.021, 14.454], [9.708, 13.32, 8.464], [13.157, 7.44, 3.232], [8.787, 6.488, 10.474], [3.652, 6.92, 0.46], [13.224, 14.367, 4.32], [6.518, 13.721, 6.473], [1.453, 12.168, 11.868], [5.796, 3.595, 1.224], [0.53, 14.627, 9.529], [11.358, 1.337, 3.125], [12.042, 6.515, 7.809], [11.803, 4.079, 11.846], [0.042, 0.81, 13.039]], "Se": [[7.821, 2.859, 2.74], [2.448, 9.934, 6.85], [6.196, 6.828, 13.158], [7.944, 13.834, 13.088], [13.845, 4.554, 13.852], [4.346, 9.28, 1.297], [1.406, 7.192, 1.835], [14.002, 10.56, 14.646], [4.009, 5.855, 10.599], [8.537, 9.971, 11.848]], "Te": [[11.589, 12.137, 10.24], [2.143, 2.776, 8.599], [4.864, 10.834, 13.032], [3.94, 0.053, 11.775], [11.359, 4.867, 1.322], [6.871, 12.76, 9.145], [10.954, 3.066, 5.366], [11.921, 10.813, 5.897], [6.954, 3.211, 12.16], [0.381, 1.417, 5.074], [14.646, 5.168, 6.393], [10.324, 6.468, 12.879], [0.984, 1.448, 1.12], [3.81, 6.225, 6.627], [0.395, 10.621, 3.38], [10.352, 8.508, 9.175], [10.001, 4.206, 9.365], [1.748, 7.782, 12.897], [6.008, 8.708, 4.9], [12.979, 1.364, 10.855], [7.847, 5.184, 6.186], [12.675, 13.814, 0.896], [6.246, 8.82, 9.007], [2.946, 13.59, 8.291], [5.908, 2.341, 8.608], [12.138, 14.719, 6.985], [4.019, 1.616, 2.964], [11.138, 10.739, 2.244], [4.413, 11.821, 3.899], [13.626, 6.197, 10.292], [4.825, 5.589, 3.027], [10.21, 2.321, 13.758], [3.342, 12.927, 0.643], [10.838, 7.425, 4.877], [3.087, 3.896, 13.848], [7.82, 7.158, 1.973]]}}, "structure_relaxed_by_dft": {"cubic_cell_side_angstrom": 15.107, "positions_angstrom": {"Sb": [[9.68, 14.42, 4.142], [4.235, 3.082, 11.472], [15.097, 10.587, 10.539], [0.155, 7.899, 5.347], [1.817, 5.677, 8.637], [2.15, 8.686, 10.478], [0.961, 11.999, 5.828], [4.488, 0.428, 7.049], [2.627, 13.951, 4.479], [4.477, 0.765, 14.818], [8.777, 0.885, 6.356], [9.828, 12.58, 0.281], [0.875, 4.596, 1.808], [7.084, 0.41, 11.02], [8.028, 5.481, 14.572], [7.388, 11.84, 1.686], [10.841, 10.787, 13.328], [3.853, 11.084, 10.72], [5.037, 10.894, 6.613], [13.552, 4.614, 3.417], [6.703, 2.753, 5.415], [7.189, 9.317, 14.001], [13.733, 9.263, 7.411], [9.677, 1.083, 9.973], [3.081, 9.26, 3.692], [8.839, 9.986, 3.434], [13.979, 13.028, 8.503], [13.007, 8.934, 11.801], [11.231, 0.141, 12.154], [2.527, 4.191, 4.205], [7.459, 0.658, 0.094], [9.21, 11.232, 6.038], [1.403, 13.572, 1.826], [14.996, 1.982, 7.84], [9.581, 5.076, 3.86], [8.481, 8.597, 7.092], [1.75, 10.634, 14.468], [12.869, 2.326, 0.041], [10.923, 8.798, 0.318], [0.583, 2.993, 12.471], [7.16, 14.475, 2.721], [5.706, 6.25, 8.791], [13.67, 8.213, 14.552], [9.917, 13.707, 8.551], [13.242, 7.452, 3.358], [8.951, 6.916, 10.679], [3.725, 6.967, 0.55], [13.352, 14.653, 4.603], [6.715, 13.73, 6.578], [1.609, 12.35, 12.141], [5.652, 3.609, 1.64], [0.673, 15.011, 9.744], [11.483, 1.388, 3.331], [12.297, 6.798, 7.963], [11.913, 4.346, 11.708], [14.771, 0.555, 13.727]], "Se": [[7.761, 2.762, 2.991], [2.469, 10.092, 6.825], [6.397, 6.976, 13.137], [8.212, 13.885, 13.59], [14.044, 4.471, 13.914], [4.352, 9.316, 1.395], [1.39, 7.178, 1.704], [14.24, 10.709, 14.924], [4.023, 5.998, 10.705], [8.697, 10.165, 12.03]], "Te": [[11.918, 12.61, 10.401], [2.498, 2.951, 8.301], [5.013, 10.966, 13.272], [3.86, 0.183, 12.169], [11.503, 4.955, 1.436], [7.158, 12.861, 9.259], [11.033, 3.092, 5.624], [12.057, 11.153, 6.089], [6.91, 3.088, 12.38], [0.5, 1.243, 5.104], [14.825, 5.302, 6.555], [10.439, 6.614, 13.132], [1.053, 1.151, 1.023], [3.724, 6.638, 6.797], [0.485, 10.549, 3.404], [10.587, 8.824, 9.274], [9.993, 4.598, 9.506], [1.833, 8.066, 13.225], [6.215, 8.836, 5.035], [13.181, 1.766, 10.714], [7.819, 5.157, 6.28], [11.845, 14.406, 0.846], [6.42, 9.085, 9.047], [2.883, 13.659, 8.438], [6.061, 1.975, 8.849], [12.438, 0.072, 7.226], [3.903, 1.937, 3.152], [11.407, 10.829, 2.292], [4.509, 11.807, 3.904], [13.92, 6.615, 10.443], [4.779, 5.758, 3.253], [10.459, 2.547, 13.621], [4.027, 13.296, 0.707], [10.906, 7.395, 4.995], [2.93, 3.939, 13.904], [7.818, 6.937, 1.797]]}}, "structure_as_vasp_had_left_it": {"cubic_cell_side_angstrom": 15.067, "positions_angstrom": {"Sb": [[9.586, 14.324, 4.123], [4.277, 3.163, 11.391], [15.065, 10.511, 10.496], [0.176, 7.907, 5.344], [1.844, 5.682, 8.571], [2.202, 8.669, 10.416], [0.957, 11.949, 5.895], [4.415, 0.589, 7.027], [2.585, 13.971, 4.568], [4.31, 0.652, 14.674], [8.746, 0.944, 6.311], [9.794, 12.628, 0.396], [0.845, 4.598, 1.675], [7.039, 0.506, 10.983], [8.009, 5.483, 14.564], [7.232, 11.746, 1.596], [10.782, 10.846, 13.353], [3.87, 11.091, 10.669], [5.067, 10.884, 6.602], [13.527, 4.6, 3.378], [6.684, 2.821, 5.332], [7.207, 9.332, 13.988], [13.656, 9.261, 7.394], [9.728, 1.086, 9.894], [3.126, 9.248, 3.695], [8.694, 10.006, 3.439], [13.896, 12.92, 8.497], [12.946, 8.906, 11.784], [10.777, 0.072, 12.356], [2.543, 4.058, 4.029], [7.287, 0.731, 0.107], [9.118, 11.244, 6.066], [1.216, 13.597, 1.964], [14.756, 1.984, 7.924], [9.582, 5.119, 3.727], [8.469, 8.552, 7.08], [1.82, 10.569, 14.396], [12.96, 1.985, 0.117], [10.919, 8.825, 0.357], [0.613, 3.391, 12.398], [7.064, 14.38, 2.673], [5.829, 6.079, 8.769], [13.675, 8.219, 14.54], [9.891, 13.553, 8.619], [13.243, 7.451, 3.33], [8.943, 6.792, 10.674], [3.722, 6.972, 0.493], [13.365, 14.534, 4.591], [6.629, 13.779, 6.621], [1.608, 12.307, 12.092], [5.752, 3.607, 1.524], [0.586, 14.944, 9.742], [11.485, 1.257, 3.241], [12.263, 6.746, 7.949], [11.973, 4.286, 11.835], [14.827, 0.754, 13.376]], "Se": [[7.808, 2.757, 2.934], [2.509, 10.07, 6.886], [6.378, 6.981, 13.137], [8.195, 14.066, 13.443], [13.992, 4.635, 13.919], [4.406, 9.294, 1.398], [1.407, 7.186, 1.706], [14.276, 10.718, 14.877], [4.052, 5.88, 10.689], [8.688, 10.14, 11.996]], "Te": [[11.888, 12.543, 10.486], [2.306, 2.881, 8.519], [5.028, 10.986, 13.24], [4.112, 15.042, 11.968], [11.457, 4.947, 1.413], [7.043, 12.897, 9.311], [11.018, 3.028, 5.482], [11.975, 11.1, 5.993], [6.928, 3.153, 12.387], [0.445, 1.273, 5.199], [14.833, 5.279, 6.505], [10.442, 6.607, 13.155], [0.889, 1.212, 1.036], [3.879, 6.309, 6.721], [0.5, 10.559, 3.423], [10.546, 8.757, 9.265], [10.063, 4.541, 9.491], [1.822, 7.984, 13.145], [6.216, 8.799, 4.972], [13.005, 1.577, 10.847], [7.875, 5.158, 6.279], [12.361, 14.236, 0.705], [6.393, 8.958, 9.036], [2.855, 13.716, 8.412], [6.051, 2.143, 8.802], [12.319, 15.038, 7.178], [3.958, 1.841, 2.928], [11.338, 10.976, 2.28], [4.48, 11.847, 3.938], [13.862, 6.557, 10.419], [4.793, 5.69, 3.18], [10.41, 2.534, 13.772], [3.74, 13.154, 0.684], [10.88, 7.416, 4.93], [2.996, 3.866, 13.92], [7.832, 6.998, 1.82]]}}, "notes_on_the_results": {"why_null": "Values of youngs_modulus_gpa, bulk_modulus_gpa and shear_modulus_gpa that aren't known to be sound are left out."}, "run_times": ["melt and quench on a learned NEP in LAMMPS, and an anneal on PET-MAD-S 1.6, 6 runs (98 to 102 atoms): 663 to 959 s each on 4 vCPUs (Intel Xeon).", "r²SCAN+rVV10 relaxation in our DFT code, 5 runs (98 to 102 atoms): 95 to 278 s each on 8 vCPUs (AMD EPYC, Intel Xeon).", "r²SCAN optical spectrum and HSE06 levels in our DFT code, 5 runs (98 to 102 atoms): 134 to 186 s each on 16 vCPUs (AMD EPYC)."]}